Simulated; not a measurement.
{"material": "amorphous SiO₂/largely crystalline HfO₂ with an oxide layer of 50% Mo and 50% P", "family": "dipole layers between amorphous silica and largely crystalline hafnia", "design": {"dopant": "Mo", "codopant": "P", "share": 50}, "added_cations_1e14_per_cm2": {"Mo": 3.63, "P": 3.63}, "method": "Learned potentials made this structure. NEP89 quenched the two films, and PET-MAD relaxed them, and then, with every mass set to 25 u, melted the middle of the stack at 5000 K, held it at 3200 K for 4.5 ps, cooled it to 1400 K in 9 ps and then to 100 K, and relaxed it. r²SCAN at 500 eV (PAW, Γ point, dipole correction) then relaxed it for up to 12 steps, towards 0.12 eV/Å. Atoms tagged 0 stayed where the potentials put them, and those tagged 2 moved as one body. The undoped stacks' and crystalline oxides' values were calculated beforehand in the DFT code, with the same PAW files. A threshold shift is the vacuum step of a blank, which is the same stack with a layer of HfO₂, less this stack's. In trials with P alone, no chain of bonds joined the silica to the hafnia in 3 of 16 cells. The shift of such a cell is that of two separate faces with the oxide between them, and not of a bonded gate stack.", "check_against_measurements": "This method missed its check: for six elements, differences between mean shifts were 0.32 V off, where 0.25 was allowed and predicting no change gives 0.44. That supports a large change's direction, and not its size. The other quantities are unchecked. No measured shift was compared for Mo. No measured shift was compared for P.", "limits": "There is no silicon channel, gate metal or fixed charge, and the layer was put at the interface by hand. The potentials have no explicit long-range electrostatics. PET-MAD's energies favour large dipoles more than r²SCAN's do, so it probably exaggerates differences between layers. The slab's free faces can set its gap. The melt's height is fixed by an assumed volume for each oxide, which the added thickness mostly repeats.", "note": "This is one small glass. Its step scatters from glass to glass by 0.6 to 1.2 V, depending on the layer, so only the mean of many is a prediction. A state's shares are as the DFT code divides it among the atoms, and another division would give other shares.", "zero_of_the_shifts": "The blank only adds HfO₂ to HfO₂, which should shift nothing, yet its vacuum step lies 0.26 ± 0.05 V from that of the stack with no layer, for an unknown cause. So the zero of these shifts is unsure by about that much, and those from the blank were mostly more negative than the measured ones.", "threshold_shift_of_all_cells_V": {"mean": -0.335, "standard_error": 0.084, "cells": 124, "mean_from_the_stack_with_no_layer": -0.061}, "r2SCAN": {"vacuum_step_hafnia_less_silica_eV": -0.385, "slab_gap_eV": 2.186, "highest_filled_state_shares": {"O": 0.95, "Si": 0.0, "Hf": 0.05, "P": 0.0, "Mo": 0.0}, "lowest_empty_state_shares": {"O": 0.36, "Si": 0.02, "Hf": 0.01, "P": 0.0, "Mo": 0.61}, "threshold_shift_V": -1.164, "largest_force_left_eV_per_angstrom": 0.106, "dopants": {"Mo": {"effective_coordination_number": 4.15, "oxygen_bond_angstrom": 1.801, "share_of_its_oxygens_on_Si": 0.17, "share_of_its_oxygens_on_Hf": 0.33}, "P": {"effective_coordination_number": 3.97, "oxygen_bond_angstrom": 1.537, "share_of_its_oxygens_on_Si": 0.19, "share_of_its_oxygens_on_Hf": 0.62}}, "Si_O_Si_bridges": 44, "oxygens_on_one_Si": 8, "O_O_bonds": 0}, "structure_from_the_learned_potentials": {"cell_angstrom": [10.5, 10.5, 31.0], "elements": "O O Si O O O O O O O Si O O O Si Si O O Si Si O O Si Si O O Si O Si Si O Si Si Si Si Si O Si Si O Si O Si O O O O O Si O O O O O O Si O O O O O O O Si O O Si O O O O O Hf O O Hf O O O O O Hf Hf Hf O Hf O O O O Hf O O O Hf O O Hf Hf O O O O O O O Hf O O O Hf Hf Hf O O O O O O O O Hf O O O Hf Hf Hf O Hf O Hf O O Hf O O O O Hf Hf Hf O O O P O O P P O P O O O O O O O O O Mo Mo Mo O O O O O O O O O Mo", "tags": "010111010010110100001001011111000111000000000101000011110111110111111000211212212211112222212211112211211212211121122121221121121222211211221221111111111111111111111111111111", "positions_angstrom": [[8.918, 8.432, 8.514], [3.098, 0.584, 12.083], [9.775, 1.052, 7.281], [8.043, 10.244, 10.231], [0.4, 7.322, 13.067], [5.636, 0.425, 11.173], [4.837, 8.443, 8.112], [2.071, 5.573, 12.32], [6.283, 1.078, 8.728], [0.777, 1.049, 6.693], [4.893, 7.775, 13.409], [5.702, 6.305, 5.684], [0.614, 1.4, 11.441], [4.918, 6.61, 10.107], [7.134, 6.383, 6.556], [1.863, 1.524, 12.473], [3.78, 4.45, 5.429], [2.109, 9.531, 5.568], [1.842, 8.138, 6.41], [5.511, 2.351, 8.083], [6.329, 8.007, 14.062], [2.535, 3.349, 7.383], [4.111, 5.93, 6.08], [7.931, 3.848, 10.511], [6.579, 3.515, 7.86], [1.327, 1.171, 13.988], [0.687, 0.828, 9.924], [4.3, 4.338, 11.449], [9.774, 8.422, 12.791], [9.269, 9.19, 9.946], [4.159, 5.885, 7.704], [8.142, 3.76, 7.582], [2.794, 3.078, 8.952], [8.955, 4.699, 13.02], [2.704, 4.296, 11.575], [1.04, 5.906, 13.529], [8.94, 2.442, 6.981], [2.239, 0.499, 6.266], [9.228, 8.556, 6.924], [8.087, 7.658, 6.154], [5.133, 6.892, 8.547], [8.111, 5.044, 6.557], [3.501, 2.99, 6.118], [4.367, 2.756, 9.151], [4.866, 2.257, 6.608], [9.14, 4.19, 11.525], [2.849, 6.98, 5.761], [8.237, 6.126, 13.216], [3.508, 9.333, 8.442], [3.264, 0.193, 7.548], [6.653, 6.576, 8.098], [2.259, 8.384, 7.979], [9.2, 8.255, 11.294], [10.424, 4.728, 13.673], [0.364, 9.702, 10.078], [4.227, 10.158, 11.395], [0.204, 7.961, 6.466], [2.222, 4.155, 10.014], [7.439, 2.316, 10.703], [5.14, 6.353, 12.661], [4.487, 8.866, 12.292], [7.919, 3.601, 13.688], [8.663, 4.085, 9.093], [6.881, 0.864, 10.231], [3.548, 9.716, 9.988], [5.486, 3.437, 14.497], [5.327, 5.56, 11.283], [1.944, 1.672, 9.318], [2.326, 3.048, 12.519], [9.102, 10.183, 6.672], [2.8, 1.732, 5.336], [9.939, 0.973, 8.9], [10.33, 8.069, 25.238], [5.042, 0.028, 22.053], [7.292, 0.825, 20.124], [6.83, 2.822, 25.24], [5.72, 8.228, 21.06], [1.583, 4.115, 25.612], [3.33, 1.346, 23.85], [1.325, 2.929, 21.038], [10.328, 9.321, 23.654], [3.33, 2.82, 25.238], [3.217, 4.216, 21.502], [10.192, 9.652, 21.391], [5.489, 6.712, 18.462], [2.199, 7.855, 15.78], [8.58, 1.676, 25.664], [3.33, 6.597, 23.852], [6.831, 6.596, 23.852], [8.578, 9.365, 25.612], [8.58, 5.484, 24.139], [8.371, 8.557, 20.832], [10.331, 6.599, 23.848], [1.579, 1.674, 25.662], [10.225, 5.768, 17.811], [3.838, 2.361, 21.231], [5.107, 1.551, 17.187], [10.372, 4.317, 21.379], [3.33, 8.07, 25.239], [5.079, 1.674, 25.664], [1.5, 0.064, 21.94], [9.48, 4.24, 16.747], [10.329, 1.348, 23.851], [3.189, 9.838, 19.949], [3.541, 8.346, 17.346], [5.08, 6.924, 25.664], [3.909, 8.844, 21.578], [6.829, 9.32, 23.655], [10.329, 4.071, 23.658], [5.076, 4.999, 22.015], [7.303, 7.448, 19.497], [6.884, 9.87, 21.527], [6.831, 8.069, 25.239], [0.56, 8.713, 19.903], [8.636, 2.846, 20.831], [5.076, 4.115, 25.613], [8.576, 4.116, 25.614], [2.995, 7.312, 20.678], [6.83, 1.347, 23.852], [10.262, 5.258, 19.719], [8.582, 6.924, 25.664], [5.08, 0.234, 24.139], [1.084, 9.502, 15.287], [1.55, 5.291, 22.045], [3.33, 4.07, 23.654], [2.225, 8.151, 19.133], [6.902, 4.194, 21.472], [1.578, 0.235, 24.137], [6.929, 5.577, 20.044], [5.08, 5.485, 24.14], [5.079, 9.364, 25.612], [8.578, 0.235, 24.139], [6.829, 4.069, 23.656], [9.89, 0.751, 20.075], [2.416, 1.316, 20.519], [1.578, 9.365, 25.61], [5.474, 9.777, 16.026], [8.577, 5.166, 22.057], [3.33, 9.319, 23.655], [10.33, 2.82, 25.24], [9.235, 2.364, 16.608], [1.579, 5.485, 24.14], [1.578, 6.924, 25.664], [6.329, 9.186, 18.567], [3.659, 4.836, 19.566], [6.926, 3.816, 14.881], [5.974, 3.426, 19.761], [9.69, 0.731, 15.186], [1.811, 2.924, 17.534], [8.598, 1.582, 19.897], [6.746, 4.896, 10.884], [0.335, 0.068, 14.459], [2.855, 3.112, 16.367], [1.267, 7.183, 17.527], [5.194, 4.256, 17.239], [8.744, 6.995, 18.341], [8.599, 2.026, 18.429], [10.46, 9.903, 13.09], [6.98, 5.269, 15.302], [8.614, 0.184, 22.169], [7.344, 2.758, 15.892], [5.474, 8.55, 17.157], [5.296, 4.863, 18.846], [4.487, 2.358, 15.858], [9.243, 6.737, 15.805], [6.841, 7.564, 16.429], [2.456, 2.045, 18.614], [8.719, 8.492, 14.012], [0.704, 2.062, 16.921], [1.662, 6.137, 14.983], [1.395, 4.298, 17.936], [3.766, 7.795, 14.571], [3.988, 1.141, 14.809], [7.829, 7.077, 14.854]]}, "structure_after_r2SCAN": {"cell_angstrom": [10.5, 10.5, 31.0], "elements": "O O Si O O O O O O O Si O O O Si Si O O Si Si O O Si Si O O Si O Si Si O Si Si Si Si Si O Si Si O Si O Si O O O O O Si O O O O O O Si O O O O O O O Si O O Si O O O O O Hf O O Hf O O O O O Hf Hf Hf O Hf O O O O Hf O O O Hf O O Hf Hf O O O O O O O Hf O O O Hf Hf Hf O O O O O O O O Hf O O O Hf Hf Hf O Hf O Hf O O Hf O O O O Hf Hf Hf O O O P O O P P O P O O O O O O O O O Mo Mo Mo O O O O O O O O O Mo", "tags": "010111010010110100001001011111000111000000000101000011110111110111111000211212212211112222212211112211211212211121122121221121121222211211221221111111111111111111111111111111", "positions_angstrom": [[8.918, 8.432, 8.514], [3.14, 0.474, 12.122], [9.775, 1.052, 7.281], [8.054, 10.246, 10.218], [0.511, 7.241, 12.896], [5.653, 0.406, 11.165], [4.837, 8.443, 8.112], [2.286, 5.537, 12.358], [6.283, 1.078, 8.728], [0.777, 1.049, 6.693], [5.068, 7.73, 13.448], [5.702, 6.305, 5.684], [0.663, 1.347, 11.463], [4.962, 6.588, 10.109], [7.134, 6.383, 6.556], [1.937, 1.465, 12.471], [3.78, 4.45, 5.429], [2.109, 9.531, 5.568], [1.842, 8.138, 6.41], [5.511, 2.351, 8.083], [6.529, 7.897, 14.069], [2.535, 3.349, 7.383], [4.111, 5.93, 6.08], [7.988, 3.827, 10.534], [6.579, 3.515, 7.86], [1.438, 1.137, 14.004], [0.692, 0.823, 9.926], [4.426, 4.288, 11.418], [9.881, 8.368, 12.795], [9.277, 9.186, 9.953], [4.159, 5.885, 7.704], [8.142, 3.76, 7.582], [2.794, 3.078, 8.952], [9.142, 4.552, 13.059], [2.834, 4.251, 11.575], [1.194, 5.902, 13.496], [8.94, 2.442, 6.981], [2.239, 0.499, 6.266], [9.228, 8.556, 6.924], [8.087, 7.658, 6.154], [5.133, 6.892, 8.547], [8.111, 5.044, 6.557], [3.501, 2.99, 6.118], [4.367, 2.756, 9.151], [4.866, 2.257, 6.608], [9.227, 4.064, 11.542], [2.849, 6.98, 5.761], [8.373, 5.947, 13.26], [3.508, 9.333, 8.442], [3.264, 0.193, 7.548], [6.653, 6.576, 8.098], [2.259, 8.384, 7.979], [9.22, 8.288, 11.322], [10.639, 4.663, 13.63], [0.376, 9.696, 10.052], [4.282, 10.084, 11.416], [0.204, 7.961, 6.466], [2.28, 4.163, 10.031], [7.442, 2.31, 10.702], [5.234, 6.314, 12.669], [4.628, 8.823, 12.332], [8.232, 3.399, 13.82], [8.663, 4.085, 9.093], [6.888, 0.86, 10.228], [3.578, 9.665, 10.004], [5.757, 3.242, 14.564], [5.415, 5.546, 11.281], [1.941, 1.678, 9.319], [2.447, 2.973, 12.468], [9.102, 10.183, 6.672], [2.8, 1.732, 5.336], [9.939, 0.973, 8.9], [10.621, 7.962, 25.38], [5.333, -0.06, 22.188], [7.6, 0.713, 20.255], [7.121, 2.714, 25.383], [5.97, 8.163, 21.153], [1.874, 4.007, 25.755], [3.621, 1.238, 23.993], [1.564, 2.827, 21.187], [10.619, 9.213, 23.797], [3.621, 2.712, 25.381], [3.514, 4.11, 21.658], [10.476, 9.534, 21.532], [5.722, 6.595, 18.596], [2.416, 7.824, 15.86], [8.871, 1.568, 25.807], [3.621, 6.489, 23.995], [7.122, 6.488, 23.995], [8.869, 9.257, 25.755], [8.871, 5.376, 24.282], [8.638, 8.449, 20.938], [10.622, 6.491, 23.991], [1.87, 1.566, 25.805], [10.498, 5.668, 17.902], [4.082, 2.248, 21.344], [5.331, 1.34, 17.362], [10.675, 4.257, 21.51], [3.621, 7.963, 25.382], [5.37, 1.566, 25.806], [1.796, -0.055, 22.068], [9.709, 4.135, 16.843], [10.62, 1.24, 23.994], [3.443, 9.772, 20.042], [3.801, 8.305, 17.415], [5.372, 6.816, 25.807], [4.163, 8.796, 21.69], [7.12, 9.212, 23.798], [10.62, 3.964, 23.8], [5.36, 4.891, 22.165], [7.562, 7.346, 19.604], [7.167, 9.763, 21.666], [7.122, 7.961, 25.382], [0.827, 8.616, 20.016], [8.92, 2.745, 20.982], [5.367, 4.007, 25.755], [8.867, 4.008, 25.757], [3.262, 7.263, 20.781], [7.121, 1.239, 23.995], [10.582, 5.1, 19.785], [8.873, 6.816, 25.807], [5.371, 0.126, 24.282], [1.307, 9.451, 15.303], [1.844, 5.212, 22.172], [3.621, 3.963, 23.797], [2.495, 8.089, 19.238], [7.202, 4.104, 21.613], [1.87, 0.127, 24.28], [7.175, 5.485, 20.182], [5.371, 5.377, 24.282], [5.37, 9.257, 25.755], [8.869, 0.128, 24.282], [7.12, 3.962, 23.799], [10.194, 0.658, 20.229], [2.642, 1.243, 20.625], [1.869, 9.257, 25.753], [5.846, 9.652, 16.099], [8.872, 5.082, 22.183], [3.621, 9.211, 23.798], [10.621, 2.712, 25.383], [9.493, 2.262, 16.747], [1.87, 5.377, 24.282], [1.87, 6.816, 25.807], [6.658, 9.041, 18.603], [3.929, 4.72, 19.713], [7.185, 3.622, 14.969], [6.26, 3.322, 19.929], [9.877, 0.631, 15.289], [2.098, 2.833, 17.583], [8.898, 1.486, 20.05], [6.855, 4.919, 10.905], [0.5, -0.003, 14.507], [3.154, 2.92, 16.417], [1.509, 7.127, 17.597], [5.459, 4.091, 17.404], [8.988, 6.848, 18.43], [8.914, 1.943, 18.582], [10.578, 9.837, 13.15], [7.229, 5.08, 15.366], [8.905, 0.062, 22.307], [7.559, 2.582, 16.022], [5.731, 8.427, 17.226], [5.568, 4.745, 18.996], [4.811, 2.158, 15.996], [9.41, 6.629, 15.846], [6.953, 7.303, 16.463], [2.699, 2.014, 18.725], [8.902, 8.329, 14.065], [0.963, 1.969, 17.013], [1.767, 6.209, 14.956], [1.713, 4.244, 17.875], [3.976, 7.761, 14.643], [4.321, 0.939, 14.944], [7.991, 6.907, 14.901]]}, "run_times": ["melt and quench of 2 cells with the learned potential PET-MAD, 64 runs (174 atoms): 2,265 to 5,448 s each on 4 vCPUs (AMD EPYC, Intel Xeon).", "r²SCAN relaxation, 127 runs (174 atoms): 117 to 1,138 s each on 16 vCPUs (AMD EPYC, Intel Xeon).", "HSE06 single point, 4 runs (174 atoms): 547 to 857 s each on 16 vCPUs (AMD EPYC)."]}